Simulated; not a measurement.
{"formula": "Ni(ClO4)2", "space_group": "R-3", "property": "band gap and magnetic moments under pressure", "method": {"name": "r²SCAN+rVV10, from cells of slightly less and more volume with the shape and atoms relaxed, at 0 K", "program": "dft", "known_error": "In our tests of r²SCAN on nine mostly stiff crystals without moments, the gap's dE/d ln V was on average 1.0 eV from the measured one and its dE/dP 7 meV per GPa, though a soft crystal's error per GPa can be many times that, and those tests say nothing of a magnet's slopes."}, "notes": ["Its molecules, chains or layers are only weakly bound to one another, so the modulus, and any slope per GPa, is rough.", "The remaining notes are on the crystal's structure and ground state.", "Without a U, the gap in r²SCAN+rVV10 of a compound with moments on an open d shell can be several times too narrow.", "r²SCAN+rVV10 can choose the wrong magnetic order, or give one to a crystal that really has none."], "caution": "Some of these results are doubtful; see the notes after them.", "structure": {"cell": {"a": 4.725, "c": 20.99}, "sites": [["Ni", "3a", 0, 0, 0], ["Cl", "6c", 0, 0, 0.2512], ["O", "6c", 0, 0, 0.1842], ["O", "18f", 0.0132, 0.2968, 0.7243]], "relaxed_in": "r²SCAN+rVV10", "starting_structure": "a calculated one from the Materials Project"}, "values": {"gap_slope_with_pressure_meV_per_GPa": 23.3, "gap_slope_with_log_volume_eV": -0.55, "least_direct_gap_slope_with_log_volume_eV": -0.56, "log_moment_slope_with_log_volume": 0.0, "hydrostatic_bulk_modulus_GPa": 23.6}, "ground_state": {"method": "r²SCAN+rVV10", "program": "dft", "energy_above_hull_meV_per_atom": 164, "band_gap_eV": 3.09, "magnetic_order": "ferromagnetic", "kind_of_order_is_decided_in_this_method": false}, "notes_on_the_results": {"notes": ["With 2% less and more volume (steps of 0.02 in ln V), and the shape and atoms relaxed, in the same magnetic order, the pressure changes by +0.54 and −0.41 GPa, which is a bulk modulus of 23.6 GPa. Each 1% of volume changes a by 0.17% and c by 0.65%.", "The r²SCAN+rVV10 gap changes by +11 meV when squeezed and by −11 meV when stretched, so dE/d ln V is −0.55 eV and dE/dP is 23.3 meV per GPa.", "The least direct gap changes by +11 meV when squeezed and by −11 meV when stretched, so its dE/d ln V is −0.56 eV and its dE/dP is 23.6 meV per GPa.", "The integral of the spin density's size, which is 0.19 μB per atom, changes by +0.01% when squeezed and by −0.01% when stretched, so d ln m/d ln V is 0.00. The net moment doesn't change.", "A slope of under 1 eV in the volume is within the method's error, so even its sign is unsure.", "The remaining notes are on the crystal's structure and ground state.", "The magnetic order is undecided, since the lowest states are too close to rank with confidence."]}, "run_times": {"this_property": ["r²SCAN+rVV10 relaxation in a fixed cell, 7 runs (11 atoms, 320 k-points, spin-polarised): from 9 s (1 step) to 18 s (5 steps) on 16 vCPUs (AMD EPYC), summing to 95 s.", "r²SCAN+rVV10 single point with band energies, 3 runs (11 atoms, 320 k-points, spin-polarised): from 9 s (bands at 55 k-points) to 10 s (bands at 56 k-points) on 16 vCPUs (AMD EPYC), summing to 28 s.", "Together these used 33 vCPU-minutes."]}}